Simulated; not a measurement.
{"formula": "Pt2AlSi", "space_group": "P4mm", "property": "optical response and colour of a metal", "method": {"name": "r²SCAN", "program": "dft", "known_error": "In our tests on 21 metals, its reflectance near 633 nm missed the measured one by 4 percentage points in the median, but by 19 to 28 in copper, TiN and AuAl₂, and in an earlier test by 38 in VN."}, "notes": ["The spectrum is that of independent particles, without local fields or spin–orbit coupling. The free electrons' damping isn't calculated, but taken as 0.1 eV. The transitions between bands are smeared by 0.1 eV, and their lifetimes, which would smooth peaks and dips, are left out.", "A reflectance is a flat surface's at normal incidence, and the colour is that of its mirror reflection in daylight. They and ε are means over polarisations. The film is free-standing and has that mean ε, and the sunlight is AM1.5G. The sphere is far smaller than the wavelength, and a value for a range is a mean over photon energy. The dip is the lowest clear local minimum from 390 to 750 nm, and its place is only rough.", "The lowest plasmon is taken as the first energy at which ε₁ rises through zero with an ε₂ under 2, or under 5 if that zero is sharp. The strongest peak of energy loss can lie far higher. Over 8 eV ε₁ often grazes zero, so the plasmon can be many eV wide, and another zero could have counted. Its energy hasn't been tested against measurement."], "structure": {"cell": {"a": 3.392, "c": 5.124}, "sites": [["Pt", "1a", 0, 0, 0], ["Pt", "1b", 0.5, 0.5, 0.3535], ["Al", "1a", 0, 0, 0.5211], ["Si", "1b", 0.5, 0.5, 0.8428]], "relaxed_in": "r²SCAN", "starting_structure": "a calculated one from the Alexandria database"}, "values": {"unscreened_plasma_energy_of_free_electrons_eV": 5.49, "least_unscreened_plasma_energy_over_polarisations_eV": 5.17, "polarisation_of_plasmon_and_onset": "none, as they are those of the mean ε", "lowest_plasmon_eV": 20.92, "interband_onset_eV": null, "reflectance_percent": {"450 nm": 44, "550 nm": 45, "633 nm": 42, "650 nm": 45}, "permittivity_at_633_nm": {"ε1": 4.7, "ε2": 13}, "dip_in_reflectance": {"wavelength_nm": 610, "reflectance_percent": 41}, "interband_ε2": {"0.5 eV": 6.0, "0.75 eV": 9.1, "1 eV": 12, "1.25 eV": 14, "1.5 eV": 18, "2 eV": 13, "3 eV": 18, "5 eV": 9.7}, "colour_CIELAB": {"L*": 72, "a*": -2, "b*": 0, "C*": 2}, "sunlight_absorbed_by_an_opaque_piece_percent": 49, "daylight_through_a_10_nm_film_percent": 29, "width_of_hyperbolic_range_eV": 0.0, "absorption_of_a_small_sphere_in_water_um2_per_um3": {"400 to 700 nm": 11, "700 to 1350 nm": 6.8}, "mean_interband_ε2_from_800_to_2500_nm": 12}, "ground_state": {"method": "r²SCAN", "program": "dft", "energy_above_hull_meV_per_atom": 102, "magnetic_order": "none"}, "notes_on_the_results": {"notes": ["The free electrons' plasma energy is 5.49 eV (5.6 across c and 5.2 along c). The mean ε₁ first rises through zero at 1.10 eV, but with an ε₂ of 16 that is too damped to count as a plasmon. The lowest zero that is sharp, or has little loss, is the plasmon at 20.92 eV.", "Up to 8 eV, the mean ε₂ of the transitions between bands has local peaks of 19 at 1.6 eV and 20 at 3.2 eV. It is already over 1 at 0.3 eV, the lowest energy that is looked at, so no onset is given. A clear window, in which it stays under 1 just above the plasmon, is looked for only where the plasmon lies under 5 eV.", "At 633 nm, depending on the polarisation, it reflects 41% across c and 45% along c, a contrast of 4 points.", "Between 0.5 and 5 eV, a small sphere of it in water absorbs with its most prominent peak at 1.92 eV, where its cross-section for each volume is 12 μm² per μm³ and ε is 2.8 + 13i for the polarisation that absorbs most. By 5 eV that cross-section has risen further, to 51. The sphere's plasmon needs ε₁ near −3.5 and a small ε₂.", "From 3.39 eV to 5.21 eV, ε₁ is negative for one polarisation and positive for another, and that is the widest of several such stretches. But to count as hyperbolic it has to be larger in size than ε₂ in both, and no such range is 0.05 eV wide. Within that stretch it comes nearest at 4.02 eV, where ε is −2.7 + 14i across c and 2.9 + 15i along c."]}, "run_times": {"this_property": ["r²SCAN single point with independent-particle optics (4 atoms, 972 k-points, 486-point k-mesh for the optics, 51 bands, k·p interpolation between the k-points): 32 s on 4 vCPUs (AMD EPYC)."]}}